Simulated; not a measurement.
{"formula": "Ba2MnF6", "space_group": "I4/mmm", "property": "band gap", "method": {"name": "HSE06, without phonons or spin–orbit coupling", "program": "dft"}, "notes": ["Whether the gap is direct is judged in the zone of the magnetic cell, which is twice as large as the crystal's primitive cell and folds its bands.", "Excitations within a partly filled d shell can absorb light far below this gap.", "The remaining notes are on the crystal's structure and ground state.", "r²SCAN+U can choose the wrong magnetic order, or give one to a crystal that really has none."], "caution": "The crystal's structure or ground state is in some doubt; see the notes after the results.", "structure": {"cell": {"a": 4.195, "c": 16.146}, "sites": [["Ba", "4e", 0, 0, 0.3456], ["Mn", "2a", 0, 0, 0], ["F", "4c", 0, 0.5, 0], ["F", "4d", 0, 0.5, 0.25], ["F", "4e", 0, 0, 0.1268]], "relaxed_in": "r²SCAN+U (U = 1.7 eV on Mn)", "starting_structure": "a calculated one from the Alexandria database"}, "values": {"band_gap_eV": 5.14, "gap_type": "indirect", "least_direct_gap_eV": 5.24, "sizes_of_the_largest_moments_within_atomic_spheres_μB": {"Mn": 4.18}}, "ground_state": {"method": "r²SCAN+U", "program": "dft", "energy_above_hull_meV_per_atom": 23, "band_gap_eV": 4.14, "magnetic_order": "antiferromagnetic"}, "notes_on_the_results": {"notes": ["The remaining notes are on the crystal's structure and ground state.", "Another structure of this formula, one from Alexandria in space group P-3m1, lies 11 meV per atom below the crystal."], "on_the_method": {"known_error": "We have no test on such salts of divalent manganese, and in our tests on ten ionic halides without moments, to which it gave 4 to 6 eV, HSE06 was 1.1 to 2.6 eV narrower than the measured band gap."}}, "run_times": {"this_property": ["HSE06 single point with band energies (18 atoms, 24 k-points, bands at 3 k-points, spin-polarised): 25 s on 16 vCPUs (AMD EPYC)."]}}